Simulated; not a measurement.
{"formula": "VFe4Rh", "space_group": "Cmmm", "property": "plasma frequency and Fermi velocity", "method": {"name": "r²SCAN", "program": "The DFT code and BoltzTraP2 26.3.1", "known_error": "In our tests on 28 metals, its plasma frequencies missed the measured ones by 13% in the median and were mostly too high, most of all in the magnets Fe and FeSn, at 1.7 and 2.6 times the measured."}, "notes": ["BoltzTraP2 interpolated the bands from 3128 irreducible k-points. The sums over the Fermi surface are at 300 K, without spin–orbit coupling. The plasma frequency is Drude's, unscreened. All electrons are taken to have one mean free path λ, which isn't calculated. Correlations that make electrons heavier are left out.", "These are the figures of the magnetic order that is given, and can change much with that order.", "The remaining notes are on the crystal's structure and ground state.", "r²SCAN can give a metal moments that are too large, or that the real one lacks, and can choose the wrong order."], "caution": "The crystal's structure or ground state is in some doubt; see the notes after the results.", "values": {"plasma_frequency_eV": 5.15, "rms_fermi_velocity_1e5_m_per_s": 4.55, "resistivity_times_mean_free_path_1e-16_ohm_m2": 9.37, "lowest_plasma_frequency_eV": 4.44, "highest_plasma_frequency_eV": 5.5, "resistivity_times_mean_free_path_along_best_axis_1e-16_ohm_m2": 8.13, "resistivity_times_mean_free_path_along_worst_axis_1e-16_ohm_m2": 11.9, "spin_polarisation_of_current_percent": 15}, "structure": {"cell": {"a": 4.089, "b": 9.058, "c": 4.083}, "sites": [["V", "2a", 0, 0, 0], ["Fe", "4i", 0, 0.3288, 0], ["Fe", "4j", 0, 0.1719, 0.5], ["Rh", "2c", 0.5, 0, 0.5]], "relaxed_in": "r²SCAN", "starting_structure": "a calculated one from the Alexandria database"}, "ground_state": {"method": "r²SCAN", "program": "dft", "energy_above_hull_meV_per_atom": 0, "magnetic_order": "ferrimagnetic"}, "notes_on_the_results": {"notes": ["The plasma frequency is 5.50 eV along c, 5.45 along a and 4.44 along b, with a root mean square of 5.15.", "The resistivity times λ is 8.13 × 10⁻¹⁶ Ω m² along c, 8.83 along a and 11.9 along b, with a harmonic mean of 9.37.", "The mean plasma frequency is 3.91 eV for the majority spin and 3.36 eV for the minority spin, which add in squares. In these sums the two spins have 0.25 and 0.37 states per eV and atom, with root-mean-square velocities of 5.40 and 3.86 × 10⁵ m/s. With one relaxation time, the current's spin polarisation is 15%, in favour of the majority spin.", "The remaining notes are on the crystal's structure and ground state.", "The ground state leaves out spin–orbit coupling, which is strong on Rh, and can change or remove the moments, and with them the order and any gap."]}, "run_times": {"this_property": ["r²SCAN single point with band energies, 12 runs (6 atoms, 1,152 k-points, spin-polarised): from 11 s (bands at 626 k-points) to 19 s (bands at 320 k-points) on 16 vCPUs (AMD EPYC), summing to 3.4 min.", "BoltzTraP2, band interpolation and Boltzmann transport, 4 runs (6 atoms, 11 bands): from 13 s (168 irreducible k-points) to 61 s (3,128 irreducible k-points) on 4 vCPUs (Intel Xeon), summing to 1.8 min.", "Together these used 61 vCPU-minutes."]}}